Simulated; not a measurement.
{"formula": "RhTeCl", "space_group": "C2/m", "property": "Seebeck coefficient against doping and temperature", "of": {"carriers": "electrons"}, "method": {"name": "Boltzmann equation at a constant relaxation time, on HSE06's bands with spin–orbit coupling, as our own script fitted them to its levels and r²SCAN's", "program": "The DFT code and BoltzTraP2 26.3.1", "known_error": "In our tests on 16 doped crystals with gaps under 1 eV in r²SCAN, it missed 66 measured coefficients by 20 μV/K in the median, and nine in ten by under 70."}, "notes": ["BoltzTraP2 interpolated the bands from 609 k-points that symmetry leaves distinct, and misses further points near the edges by about 1 meV.", "Each mass is that of one parabolic band with as many electrons and the same conductivity or Seebeck coefficient.", "The values without an axis are for grains of all orientations side by side. In so low a symmetry the axes are the conductivity's principal ones, which are found anew at each doping and temperature.", "While one sign of carrier conducts, the coefficient depends on how the relaxation time changes with energy, and not on its length. The second set of values has scattering in proportion to the density of states, which in doped crystals missed measurements by more, nearly always falling short, and sometimes had the wrong sign.", "Doping only moves the Fermi level in the static crystal's bands, which is crude at 10²¹ per cm³. Phonon drag and polarons are left out, and whether the crystal can be so doped or so heated isn't calculated."], "caution": "Some of these results are doubtful; see the notes after them.", "values": {"net_doping_per_cm3": [1e+18, 1e+19, 1e+20, 1e+21], "seebeck_coefficient_microvolt_per_K": {"300 K": [-580, -383, -201, -79], "600 K": [-693, -495, -301, -132], "900 K": [-747, -549, -352, -166]}, "seebeck_coefficient_with_scattering_by_density_of_states_microvolt_per_K": {"300 K": [-502, -307, -130, -33], "600 K": [-610, -413, -222, -77], "900 K": [-676, -478, -284, -116]}, "seebeck_coefficient_by_axis_microvolt_per_K": {"best conducting": {"300 K": [-580, -383, -200, -75], "600 K": [-692, -494, -300, -133], "900 K": [-749, -551, -354, -170]}, "second": {"300 K": [-584, -387, -203, -77], "600 K": [-690, -492, -298, -125], "900 K": [-741, -543, -346, -159]}, "third": {"300 K": [-573, -376, -196, -90], "600 K": [-699, -501, -309, -142], "900 K": [-753, -556, -359, -170]}}, "conductivity_over_relaxation_time_1e18_per_ohm_m_s": {"300 K": [0.053, 0.53, 5.1, 41], "600 K": [0.045, 0.44, 4.4, 38], "900 K": [0.038, 0.38, 3.8, 34]}, "conductivity_over_relaxation_time_by_axis_1e18_per_ohm_m_s": {"best conducting": {"300 K": [0.063, 0.63, 6.1, 50], "600 K": [0.053, 0.53, 5.2, 45], "900 K": [0.046, 0.46, 4.5, 41]}, "second": {"300 K": [0.062, 0.62, 6.1, 49], "600 K": [0.053, 0.53, 5.2, 44], "900 K": [0.045, 0.44, 4.4, 39]}, "third": {"300 K": [0.033, 0.33, 3.1, 26], "600 K": [0.028, 0.28, 2.7, 25], "900 K": [0.025, 0.25, 2.4, 23]}}, "undoped_seebeck_coefficient_microvolt_per_K": {"900 K": -511}, "undoped_seebeck_coefficient_with_scattering_by_density_of_states_microvolt_per_K": {"900 K": -593}, "undoped_seebeck_coefficient_by_axis_microvolt_per_K": {"best conducting": {"900 K": -557}, "second": {"900 K": -616}, "third": {"900 K": -304}}, "undoped_conductivity_over_relaxation_time_1e18_per_ohm_m_s": {"900 K": 0.00086}, "undoped_conductivity_over_relaxation_time_by_axis_1e18_per_ohm_m_s": {"best conducting": {"900 K": 0.00095}, "second": {"900 K": 0.00093}, "third": {"900 K": 0.00069}}, "undoped_carriers_of_each_sign_per_cm3": {"900 K": 1.7e+16}, "fermi_level_above_the_conduction_band_bottom_eV": {"300 K": [-0.1, -0.04, 0.03, 0.15], "600 K": [-0.28, -0.16, -0.03, 0.13], "900 K": [-0.48, -0.3, -0.12, 0.09]}, "conductivity_mass_in_electron_masses": {"300 K": [0.53, 0.54, 0.56, 0.68], "600 K": [0.63, 0.63, 0.65, 0.74], "900 K": [0.74, 0.74, 0.75, 0.83]}, "seebeck_mass_in_electron_masses": {"300 K": [2.0, 2.0, 2.1, 2.7], "600 K": [2.3, 2.3, 2.4, 2.5], "900 K": [2.4, 2.4, 2.4, 2.4]}, "highest_power_factor_over_relaxation_time_1e10_W_per_m_K2_s": {"300 K": 27, "600 K": 67, "900 K": 93}, "doping_at_that_power_factor_per_cm3": {"300 K": 6e+20, "600 K": 8e+20, "900 K": 9e+20}, "seebeck_coefficient_at_that_power_factor_microvolt_per_K": {"300 K": -98, "600 K": -150, "900 K": -172}, "with_a_coefficient_of_at_least_100_microvolt_per_K": {"highest_power_factor_over_relaxation_time_1e10_W_per_m_K2_s": {"300 K": 27}, "doping_at_that_power_factor_per_cm3": {"300 K": 6e+20}, "seebeck_coefficient_at_that_power_factor_microvolt_per_K": {"300 K": -101}}, "gap_of_these_bands_eV": 1.63}, "structure": {"cell": {"a": 13.031, "b": 3.665, "c": 6.661, "beta": 118.63}, "sites": [["Rh", "4i", 0.2485, 0, 0.2532], ["Te", "4i", 0.3664, 0, 0.0348], ["Cl", "4i", 0.1316, 0, 0.464]], "relaxed_in": "r²SCAN+rVV10", "starting_structure": "a calculated one from the Materials Project"}, "ground_state": {"method": "r²SCAN+rVV10", "program": "dft", "energy_above_hull_meV_per_atom": 0, "magnetic_order": "none"}, "notes_on_the_results": {"notes": ["The bands are r²SCAN's, corrected by a fit to HSE06's own levels at 72 k-points. Near the edges the fit misses a point that is left out of it by about 7 meV, on average.", "The bands have a gap of 1.63 eV, against a gap of 0.90 eV in r²SCAN with spin–orbit coupling.", "Within 0.3 eV of their bottom, the conduction bands have minima at a point near k = (0.72, 0, −0.45) (2 valleys), at a point near k = (0.34, 0.27, 0.33) (4 valleys) and at a point near k = (1, 0.43, 0) (2 valleys, 0.11 eV higher). Here k is in the reciprocal axes of the conventional cell. Valleys with a barrier of under 15 meV between them count as one.", "The undoped values hang on the gap, and the coefficient above all on the assumption that electrons and holes have the same relaxation time. At 900 K they hold only for a perfect crystal, since a real one's defects can outnumber so few carriers. At 900 K the coefficient can be tens of μV/K off, since the sums count no state over 18 kT from the Fermi level. At 300 and 600 K the gap is too wide for the sums to give them.", "The highest power factor is sought among the dopings of 10¹⁷ to 10²¹ per cm³ that give the coefficient the carriers' own sign, and leave the Fermi level within 0.5 eV of the gap. At 300 K its coefficient is under 100 μV/K in size, so the carriers' own conduction of heat would leave a poor thermoelectric.", "The remaining notes are on the crystal's structure and ground state.", "In our tests on compounds of Rh, Ir, Pd, Pt or Au with oxygen or a halogen, so narrow a gap in r²SCAN+rVV10 was typically 45 to 65% narrower than HSE06's, which may itself be too wide."]}, "run_times": {"this_property": ["r²SCAN single point, 2 runs (6 atoms): 6 s (64 k-points) and 11 s (288 k-points) on 4 vCPUs (AMD EPYC).", "r²SCAN single point with band energies (6 atoms, 200 k-points, bands at 243 k-points): 8 s on 16 vCPUs (AMD EPYC).", "r²SCAN single point with band energies, 2 runs (6 atoms, 200 k-points): 9 s (bands at 25 k-points) and 11 s (bands at 41 k-points) on 4 vCPUs (AMD EPYC).", "r²SCAN+SOC single point with band energies, 8 runs (6 atoms, 135 k-points): from 9 s (bands at 13 k-points) to 25 s (bands at 133 k-points) on 16 vCPUs (AMD EPYC), summing to 2.1 min.", "Gaussian-process model of a hybrid's correction to the bands, 4 runs: 2 to 3 s each on 4 vCPUs (AMD EPYC), summing to 9 s.", "HSE06+SOC single point with band energies, 3 runs (6 atoms, 36 k-points, light settings): from 44 s (bands at 18 k-points) to 55 s (bands at 23 k-points) on 16 vCPUs (AMD EPYC), summing to 2.5 min.", "BoltzTraP2, band interpolation and Boltzmann transport (6 atoms, 8 bands, 609 irreducible k-points): 12 s on 4 vCPUs (AMD EPYC).", "BoltzTraP2, band interpolation and search for valleys (6 atoms, 8 bands, 609 irreducible k-points): 6 s on 4 vCPUs (AMD EPYC).", "Together these used 80 vCPU-minutes."]}}